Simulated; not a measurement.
{"title": "H₂O breaking the Si–Ge dimer bond of (*Ge)₂(*GeH)SiH, on Si₀.₅Ge₀.₅(100)-(2×1), with one H on each dimer atom, at site 4", "sort": "cleavage of a dimer bond", "process": "chemical etching, by neutral molecules or atoms in a vacuum, with no ions, light or solvent", "equation": "(*Ge)₂(*GeH)SiH + H₂O(g) → (*Ge)₂SiH(OH) + *GeH₂", "notation": "A star marks an atom that is bound to the rest of the solid, a dot a dangling bond, and (g) one molecule or atom in the gas.", "surface": "Si₀.₅Ge₀.₅(100)-(2×1), with one H on each dimer atom.", "molecules": ["H₂O, water"], "series": [{"series": "A molecule breaks one of a surface atom's bonds (the proton's relay: none; the surface: Si₀.₅Ge₀.₅(100)-(2×1), with one H on each dimer atom; the site: 4; the bond: to *GeH (a dimer bond); the atom's end groups: H; the atom's bonds to the solid: 3)", "what_changes": "the etchant", "here": "H₂O"}, {"series": "A molecule breaks one of a surface atom's bonds (the etchant: H₂O; the proton's relay: none; the surface: Si₀.₅Ge₀.₅(100)-(2×1), with one H on each dimer atom; the site: 4; the atom's end groups: H; the atom's bonds to the solid: 3; the kind of bond: one to the solid)", "what_changes": "the bond", "here": "to *GeH (a dimer bond)"}, {"series": "A molecule breaks one of a surface atom's bonds (the etchant: H₂O; the proton's relay: none; the surface: Si₀.₅Ge₀.₅(100)-(2×1), with one H on each dimer atom; the site: 4; the bond: to *GeH (a dimer bond); the atom's bonds to the solid: 3)", "what_changes": "the atom's end groups", "here": "H"}, {"series": "A molecule breaks one of a surface atom's bonds (the etchant: H₂O; the proton's relay: none; the atom's end groups: H; the atom's bonds to the solid: 3; the kind of bond: one to the solid)", "what_changes": "the surface and its site, and where an atom has unlike bonds the one that breaks", "here": "Si₀.₅Ge₀.₅(100)-(2×1), with one H on each dimer atom; site 4; (*Ge)₂(*GeH)SiH; bond to *GeH (a dimer bond)"}], "method": {"slab": "The slab was cut from the bulk crystal, with 7 atomic layers and an H-capped back. The lowest 2 layers and their H are held. For this record DFT relaxed all but the 32 held atoms of the slab's 80 (Ge₂₈Si₂₈H₂₄), in a periodic cell of 11.07 by 11.07 Å at 90° (1.22 nm²) that is 25 Å high.", "dft": "Plane-wave PAW DFT, with a cutoff of 540 eV (around which the plane waves fade out), a 2×2 mesh of k-points shifted from Γ by 0.5 and 0.5 of a step, Gaussian smearing of 0.01 eV and a dipole correction. Each gas is one molecule in a box, at the same cutoff. Structures were converged on r²SCAN+rVV10's own forces, to 0.03 eV/Å unless a doubt says otherwise, by our optimiser, in which a learned potential only chooses the next point. Each energy is then a single point with a search for lower electronic states, magnetic ones included. The values in HSE06-D3(BJ), rev-vdW-DF2, RPBE and ωB97M-V are such single points on r²SCAN+rVV10's structures, and not those methods' own minima or saddles. RPBE has no dispersion term, so can put a state that dispersion binds, as it does a large adsorbed molecule, far too high.", "search": "Paths were searched with the potential PET-MAD (PET-MAD-S 1.6, learned from r²SCAN without spin), with D3(BJ) added. From 1 choice of reacting atoms it relaxed 107 poses with the bonds half made, tried to climb from 13 of them to saddles, and drove the bonds from 10 other starts, and found 21 paths, repeats included. 3 of the lowest paths were then tried in DFT. The record gives one that runs downhill from the gas if there is one, and otherwise the lowest, preferring those without side reactions. Each saddle has a negative curvature in DFT, and was followed down on both sides. A lower path, or another reaction altogether, may exist. Any barrier between the gas and the path's start wasn't searched for in DFT. Beside those counts, a second search from 29 new starts, with another learned potential, offered DFT one further path. The lowest product was also sought by a second search, from new starts. DFT also relaxed an adsorbed form that an earlier search had met on this surface, for this step or another. That gave the adsorbed complex.", "zero_point_terms": "They are harmonic, from the vibrations of 11 atoms at and around the reacting bonds, with all the others held.", "warnings": "The optimiser's points go through the program's interface for dynamics, which can warn of a trajectory's energy whenever the search jumps to an unrelated structure. A real change of electronic state at a given structure shows against its single point, and is then listed as a doubt."}, "known_errors": ["Where 17 saddles from the same search were set against experiments, mostly for small molecules on silicon and metals, r²SCAN+rVV10's energy from the gas was off by 0.38 eV on average (70% of their mean size), and too low in 16. Against seven measured activation energies of eliminations from silanes, halodisilanes and germanes in the gas, r²SCAN+rVV10 with zero-point terms was off by 0.18 eV on average (8%), and missed our mark on the changes between like reactions (0.28 eV off, or about 100% of their mean size). On those molecules ωB97M-V (7%) and CCSD(T) (5%) met our marks. The highest step of one atom's removal didn't predict the measured activation energies of eight whole etches of Si and SiO₂, and missed our mark. Three of those, all by halogens or their atoms, had a stage for which no path to a stable product was found, and the other five were off by 0.8 eV on average (about 80%).", "In a random 44 steps with a whole barrier, a harder search from another seed moved that by a mean 0.04 eV (3%), and lowered no highest saddle by over 0.05 eV, but in two it found only a barrier 0.3 or 0.5 eV (5 or 48%) higher. Of eight with a partial or stray path, it lowered one by 1.05 eV (75% of those barriers' mean). Of 11 with no barrier, it gave a saddle in one. ", "Energies are electronic ones, extrapolated to no smearing, with no zero-point, thermal or entropy terms and no spin–orbit coupling. They hold for this slab and coverage, and the slab's size wasn't varied for this case."], "doubts": ["The alloy is one random arrangement, with each layer half Ge and every dimer Si–Ge, whereas Ge gathers at a real face."], "reacting_bonds": {"mechanism_searched": "The reacting Si atom gains OH, and the Ge atom from which it parts gains H.", "site_and_mechanism": "directly", "bonds_to_form": ["Si53–O81", "Ge50–H82"], "bonds_to_break": ["O81–H82", "Si53–Ge50"]}, "outcome": "One saddle was found on the path.", "values": [{"quantity": "barrier", "definition": "The energy of the saddle less that of the adsorbed complex. The path itself starts 0.07 eV above the latter, and no barrier between those two was calculated.", "eV": {"r²SCAN+rVV10": 1.21, "HSE06-D3(BJ)": 1.25, "rev-vdW-DF2": 1.11, "RPBE": 1.22, "ωB97M-V": 1.33}, "agreement": "The slab's 4 methods with dispersion span 0.22 eV, or 18% of r²SCAN+rVV10's value.", "zero_point_term_to_add_eV": {"r²SCAN+rVV10": 0.0}}, {"quantity": "saddle's energy from the gas", "definition": "The energy of the saddle less that of the reactants apart. It's negative where the saddle lies below the gas's level.", "eV": {"r²SCAN+rVV10": 0.95, "HSE06-D3(BJ)": 1.01, "rev-vdW-DF2": 0.9, "RPBE": 1.32, "ωB97M-V": 1.06}, "agreement": "The slab's 4 methods with dispersion agree on the sign, and span 0.16 eV, or 17% of r²SCAN+rVV10's value. RPBE, without dispersion, has the same sign as r²SCAN+rVV10.", "zero_point_term_to_add_eV": {"r²SCAN+rVV10": 0.05}}, {"quantity": "reverse barrier", "definition": "The energy of the saddle less that of the path's end.", "eV": {"r²SCAN+rVV10": 1.65, "HSE06-D3(BJ)": 1.6, "rev-vdW-DF2": 1.49, "RPBE": 1.48, "ωB97M-V": 1.81}, "agreement": "The slab's 4 methods with dispersion span 0.32 eV, or 19% of r²SCAN+rVV10's value.", "zero_point_term_to_add_eV": {"r²SCAN+rVV10": 0.06}}, {"quantity": "largest rise", "definition": "Each method's own largest rise from one state to a later one, between the reactants and the products, among the states that it calculated. In r²SCAN+rVV10 it's from the adsorbed complex to the saddle.", "eV": {"r²SCAN+rVV10": 1.21, "HSE06-D3(BJ)": 1.25, "rev-vdW-DF2": 1.11, "RPBE": 1.32, "ωB97M-V": 1.33}, "agreement": "The slab's 4 methods with dispersion span 0.22 eV, or 18% of r²SCAN+rVV10's value.", "zero_point_term_to_add_eV": {"r²SCAN+rVV10": 0.0}}, {"quantity": "adsorption energy", "definition": "The energy of the adsorbed complex less that of the reactants apart. It's negative where the gas binds, before it reacts. Only places near the reacting sites were searched.", "eV": {"r²SCAN+rVV10": -0.26, "HSE06-D3(BJ)": -0.24, "rev-vdW-DF2": -0.22, "RPBE": 0.09, "ωB97M-V": -0.27}, "agreement": "The slab's 4 methods with dispersion agree on the sign, and span 0.05 eV, or 19% of r²SCAN+rVV10's value. RPBE, without dispersion, has the opposite sign to r²SCAN+rVV10.", "zero_point_term_to_add_eV": {"r²SCAN+rVV10": 0.05}}, {"quantity": "reaction energy", "definition": "The energy of the path's end less that of the reactants apart. It's negative where the step releases energy. The product is the minimum in which this path ends, and may not be the lowest.", "eV": {"r²SCAN+rVV10": -0.7, "HSE06-D3(BJ)": -0.59, "rev-vdW-DF2": -0.59, "RPBE": -0.16, "ωB97M-V": -0.75}, "agreement": "The slab's 4 methods with dispersion agree on the sign, and span 0.16 eV, or 23% of r²SCAN+rVV10's value. RPBE, without dispersion, has the same sign as r²SCAN+rVV10.", "zero_point_term_to_add_eV": {"r²SCAN+rVV10": 0.0}}, {"quantity": "reaction energy to the lowest product found", "definition": "The same equation's energy, to the lowest product of a separate search over sites and conformers, which a learned potential proposed and DFT relaxed. No path to that product was calculated. This case's series take this value. Its route or site: directly. In it Ge50 is bonded to H74, H82, Si47 and Si42; Si53 is bonded to H77, O81, Ge46 and Ge45; O81 is bonded to H83 and Si53; H82 is bonded to Ge50.", "eV": {"r²SCAN+rVV10": -0.77, "HSE06-D3(BJ)": -0.65, "rev-vdW-DF2": -0.67, "RPBE": -0.23, "ωB97M-V": -0.78}, "agreement": "The slab's 4 methods with dispersion agree on the sign, and span 0.13 eV, or 17% of r²SCAN+rVV10's value. RPBE, without dispersion, has the same sign as r²SCAN+rVV10."}], "rate_constants": {"about": "log₁₀ of rates in s⁻¹ over one saddle at one site, by harmonic transition-state theory. Each takes its method's energies, and r²SCAN+rVV10's quantum vibrations of the atoms that the zero-point terms cover, with those under 50 cm⁻¹ raised to that. The spread is that of the methods with dispersion. It isn't the whole error, since tunnelling, other paths, anharmonic motion and the other atoms' entropy are left out. None is given where a barrier is too low for the theory, or from a molecule that the method binds by under 3kT. They haven't been checked against measurements, and aren't rates of growth or etching.", "tables": [{"of": "From the gas over the saddle. It's for a free site and an ideal gas at 1 Torr, and holds while adsorbed molecules mostly desorb again. None is given where they would mostly fill the site.", "rates": [{"celsius": 25, "log10_per_second": {"r²SCAN+rVV10": -14.1, "HSE06-D3(BJ)": -15.0, "rev-vdW-DF2": -13.1, "RPBE": -20.2, "ωB97M-V": -15.9}, "spread_in_decades": 2.8}, {"celsius": 250, "log10_per_second": {"r²SCAN+rVV10": -6.9, "HSE06-D3(BJ)": -7.4, "rev-vdW-DF2": -6.3, "RPBE": -10.4, "ωB97M-V": -7.9}, "spread_in_decades": 1.6}, {"celsius": 600, "log10_per_second": {"r²SCAN+rVV10": -2.9, "HSE06-D3(BJ)": -3.2, "rev-vdW-DF2": -2.6, "RPBE": -5.0, "ωB97M-V": -3.5}, "spread_in_decades": 0.9}]}, {"of": "From the adsorbed complex over the saddle. The molecule can desorb instead, so this doesn't rank gases by how readily they react.", "rates": [{"celsius": 25, "log10_per_second": {"r²SCAN+rVV10": -8.5, "HSE06-D3(BJ)": -9.1, "rev-vdW-DF2": -6.8, "RPBE": null, "ωB97M-V": -10.5}, "spread_in_decades": 3.7}, {"celsius": 250, "log10_per_second": {"r²SCAN+rVV10": 0.1, "HSE06-D3(BJ)": -0.2, "rev-vdW-DF2": 1.1, "RPBE": null, "ωB97M-V": -1.1}, "spread_in_decades": 2.2}]}, {"of": "Backwards from the path's end over the saddle.", "rates": [{"celsius": 25, "log10_per_second": {"r²SCAN+rVV10": -16.5, "HSE06-D3(BJ)": -15.6, "rev-vdW-DF2": -13.8, "RPBE": -13.5, "ωB97M-V": -19.3}, "spread_in_decades": 5.5}, {"celsius": 250, "log10_per_second": {"r²SCAN+rVV10": -4.0, "HSE06-D3(BJ)": -3.5, "rev-vdW-DF2": -2.5, "RPBE": -2.4, "ωB97M-V": -5.6}, "spread_in_decades": 3.1}, {"celsius": 600, "log10_per_second": {"r²SCAN+rVV10": 2.5, "HSE06-D3(BJ)": 2.9, "rev-vdW-DF2": 3.5, "RPBE": 3.6, "ωB97M-V": 1.6}, "spread_in_decades": 1.9}]}]}, "states": {"about": "All of these are r²SCAN+rVV10's, unless a key names another method. An atom's number is its place in the cell, and a bonded neighbour is any atom within about 1.3 times the sum of the covalent radii, which at a saddle can be a mere contact. Energies count from the surface before the step, with any arriving gas far away. An imaginary wavenumber is from DFT's curvature along a direction that the optimiser's model gave, so its size is a lower limit. Stiff vibrations are the harmonic ones above 1300 cm⁻¹, of the atoms around the reacting bonds alone. Bader's charges are left out where their basins were doubtful, and on a slab with covalent bonds between like atoms, where their signs can mislead. Löwdin's are on another scale, and are too positive by the electrons that their orbitals miss, as their mean shows. A slab's gap and edges are those of the whole thin slab at its k-points, surface states and underside included, so they aren't the material's own. Those points omit Γ, so they can overstate even the slab's gap, and serve only to compare states. Where a molecule has no bound empty level, its LUMO is a state of its box. The dipole is the whole cell's, and is positive where its positive end is on top.", "in_order": [{"state": "the surface before the step", "is": "a minimum", "lengths_Å": {"Si53–Ge50": 2.44}, "stiff_vibrations_per_cm": [2062, 2161], "bonded_neighbours_Å": {"Ge50": "H74 1.54, Si47 2.40, Si42 2.41, Si53 2.44", "Si53": "H77 1.49, Ge46 2.38, Ge45 2.39, Ge50 2.44"}, "loewdin_charges_e": {"Ge50": 0.02, "Si53": 0.23, "mean of all atoms": 0.03}, "gap_eV": {"r²SCAN+rVV10": 1.68, "HSE06-D3(BJ)": 2.07}, "band_edges_from_the_vacuum_eV": {"r²SCAN+rVV10": {"highest_filled": -5.06, "lowest_empty": -3.38}, "HSE06-D3(BJ)": {"highest_filled": -5.27, "lowest_empty": -3.2}}, "dipole_e_Å": 0.01}, {"state": "the arriving gas", "is": "a molecule of H₂O", "lengths_Å": {"O81–H82": 0.96}, "stiff_vibrations_per_cm": [1642, 3811, 3913], "bonded_neighbours_Å": {"O81": "H82 0.96, H83 0.96", "H82": "O81 0.96"}, "loewdin_charges_e": {"O81": -0.73, "H82": 0.43, "mean of all atoms": 0.04}, "homo_lumo_gap_eV": {"r²SCAN+rVV10": 7.22, "HSE06-D3(BJ)": 7.97}}, {"state": "the adsorbed complex", "is": "a minimum off the path, the lowest that was found with the gas whole, which may lie at another site", "energy_eV": -0.26, "lengths_Å": {"O81–H82": 0.96, "H83–Ge52": 2.99, "H83–H76": 2.12}, "stiff_vibrations_per_cm": [1634, 2071, 2160, 3749, 3843], "bonded_neighbours_Å": {"Ge52": "H76 1.55, Ge44 2.44, Ge45 2.45, Si49 2.45", "H76": "Ge52 1.55", "O81": "H82 0.96, H83 0.96", "H82": "O81 0.96", "H83": "O81 0.96"}, "loewdin_charges_e": {"Ge52": 0.06, "H76": -0.05, "O81": -0.7, "H82": 0.41, "H83": 0.41, "mean of all atoms": 0.03}, "gap_eV": {"r²SCAN+rVV10": 1.68, "HSE06-D3(BJ)": 2.07}, "dipole_e_Å": 0.05}, {"state": "the path's start", "is": "a minimum", "energy_eV": -0.19, "lengths_Å": {"Si53–O81": 3.35, "Ge50–H82": 3.51, "O81–H82": 0.96, "Si53–Ge50": 2.44}}, {"state": "the saddle", "is": "a saddle", "energy_eV": 0.95, "lengths_Å": {"Si53–O81": 1.93, "Ge50–H82": 2.33, "O81–H82": 1.0, "Si53–Ge50": 3.05}, "angles_deg": {"H82–O81–Si53": 103, "Ge50–Si53–O81": 72, "O81–H82–Ge50": 132, "Si53–Ge50–H82": 50}, "imaginary_wavenumber_per_cm": 195, "stiff_vibrations_per_cm": [1464, 1935, 2053, 3137, 3652], "bonded_neighbours_Å": {"Ge50": "H74 1.56, Si47 2.39, Si42 2.40", "Si53": "H77 1.51, O81 1.93, Ge45 2.37, Ge46 2.38", "O81": "H83 0.97, H82 1.00, Si53 1.93", "H82": "O81 1.00"}, "loewdin_charges_e": {"Ge50": -0.25, "Si53": 0.49, "O81": -0.58, "H82": 0.4, "mean of all atoms": 0.03}, "gap_eV": {"r²SCAN+rVV10": 1.67, "HSE06-D3(BJ)": 2.06}, "dipole_e_Å": 0.35}, {"state": "the path's end", "is": "a minimum", "energy_eV": -0.7, "lengths_Å": {"Si53–O81": 1.65, "Ge50–H82": 1.53, "O81–H82": 2.47, "Si53–Ge50": 4.29}, "stiff_vibrations_per_cm": [2066, 2136, 2137, 3840], "bonded_neighbours_Å": {"Ge50": "H82 1.53, H74 1.54, Si47 2.39, Si42 2.40", "Si53": "H77 1.50, O81 1.65, Ge46 2.37, Ge45 2.39", "O81": "H83 0.96, Si53 1.65", "H82": "Ge50 1.53"}, "loewdin_charges_e": {"Ge50": 0.12, "Si53": 0.78, "O81": -0.74, "H82": -0.01, "mean of all atoms": 0.03}, "gap_eV": {"r²SCAN+rVV10": 1.7, "HSE06-D3(BJ)": 2.1}, "dipole_e_Å": 0.11}]}, "structures": {"about": "Positions in Å of the reacting groups and the atoms that hold them, with the vacuum along +z. The minima and saddles are r²SCAN+rVV10's. The slab is periodic in its plane, so two bonded atoms may be printed a cell apart.", "the path's start": "Si42 7.00 6.84 13.86; Ge45 9.64 4.25 13.87; Ge46 12.34 6.98 13.92; Si47 9.78 9.61 13.91; Ge50 8.81 7.79 15.14; Si53 10.54 6.06 15.16; H74 8.38 8.20 16.55; H77 10.94 5.67 16.54; O81 8.43 5.62 17.72; H82 7.51 5.90 17.80; H83 8.38 4.66 17.79", "the saddle": "Si42 7.01 6.88 13.86; Ge45 9.62 4.22 13.80; Ge46 12.37 7.02 13.92; Si47 9.75 9.59 13.94; Ge50 8.78 7.80 15.19; Si53 10.92 5.62 15.20; H74 8.07 8.46 16.42; H77 11.91 4.66 15.81; O81 10.24 5.77 17.00; H82 9.44 6.34 16.89; H83 10.02 4.92 17.40", "the path's end": "Si42 6.95 6.88 13.85; Ge45 9.67 4.21 13.85; Ge46 12.38 6.97 13.95; Si47 9.74 9.66 13.92; Ge50 8.22 8.37 15.23; Si53 11.25 5.34 15.25; H74 7.21 9.36 15.85; H77 12.26 4.28 15.55; O81 10.67 5.96 16.66; H82 8.90 7.65 16.38; H83 10.20 5.35 17.25"}, "run_times": ["search for the step's paths with the learned potential PET-MAD and D3(BJ) (83 atoms): 1,557 s on 16 vCPUs (AMD EPYC).", "starts for a second search with the learned potential PET-MAD and D3(BJ) (83 atoms): 155 s on 8 vCPUs (Intel Xeon).", "searches for saddles and their ends with a learned potential, and not DFT (83 atoms): 40 s on one shared H100.", "single points on a second search's paths with the learned potential PET-MAD and D3(BJ) (83 atoms): 23 s on 4 vCPUs (Intel Xeon).", "r²SCAN+rVV10 relaxation, with the learned potential PET-MAD choosing the steps, 7 runs (80 to 83 atoms): 53 to 175 s each on 16 vCPUs (AMD EPYC, AMD EPYC 9755, Intel Xeon, Intel Xeon 6975P-C).", "r²SCAN+rVV10 single point, with a search for lower electronic states, 10 runs (80 to 83 atoms): 83 to 292 s each on 16 vCPUs (AMD EPYC, AMD EPYC 9755, Intel Xeon, Intel Xeon 6975P-C).", "r²SCAN+rVV10 relaxation of a molecule in the DFT code, with the learned potential PET-MAD choosing the steps (3 atoms): 9 s on 8 vCPUs (AMD EPYC).", "r²SCAN+rVV10 single point of a molecule in the DFT code, with a search for lower electronic states (3 atoms): 13 s on 8 vCPUs (AMD EPYC).", "r²SCAN+rVV10 search for saddles and their ends in the DFT code, with the learned potential PET-MAD choosing the steps (83 atoms): 473 s on 16 vCPUs (AMD EPYC).", "search for the lowest product with the learned potential PET-MAD and D3(BJ) (83 atoms): 205 s on 16 vCPUs (AMD EPYC).", "first guesses at the step's saddles with the learned potential PET-MAD and D3(BJ) (83 atoms): 355 s on 16 vCPUs (AMD EPYC).", "relaxations with a learned potential, and not DFT (83 atoms): 47 s on one shared H100.", "checks of the proposed structures with the learned potential PET-MAD and D3(BJ) (83 atoms): 17 s on 8 vCPUs (Intel Xeon).", "rev-vdW-DF2 single point, with a search for lower electronic states, 2 runs (80 to 83 atoms): 89 to 319 s each on 16 vCPUs (AMD EPYC, Intel Xeon).", "RPBE single point, with a search for lower electronic states, 2 runs (80 to 83 atoms): 66 to 120 s each on 16 vCPUs (AMD EPYC, AMD EPYC 9755).", "HSE06-D3(BJ) single point, with a search for lower electronic states (83 atoms): 581 s on 16 vCPUs (AMD EPYC).", "ωB97M-V single point, with a search for lower electronic states (83 atoms): 1,612 s on 16 vCPUs (AMD EPYC).", "rev-vdW-DF2 single point of a molecule in the DFT code, with a search for lower electronic states (3 atoms): 9 s on 8 vCPUs (AMD EPYC).", "RPBE single point of a molecule in the DFT code, with a search for lower electronic states (3 atoms): 6 s on 8 vCPUs (AMD EPYC).", "HSE06-D3(BJ) single point of a molecule in the DFT code, with a search for lower electronic states (3 atoms): 11 s on 8 vCPUs (AMD EPYC).", "ωB97M-V single point of a molecule in the DFT code, with a search for lower electronic states (3 atoms): 30 s on 8 vCPUs (AMD EPYC).", "HSE06-D3(BJ) single point, with a search for lower electronic states (80 atoms): 17 s on one H200.", "ωB97M-V single point, with a search for lower electronic states (80 atoms): 38 s on one H200.", "rev-vdW-DF2 single points on 3 structures in the DFT code, with a search for lower electronic states (83 atoms): 270 s on 16 vCPUs (Intel Xeon 6975P-C).", "RPBE single points on 3 structures in the DFT code, with a search for lower electronic states (83 atoms): 318 s on 16 vCPUs (AMD EPYC 9755).", "HSE06-D3(BJ) single points on 3 structures in the DFT code, with a search for lower electronic states (83 atoms): 61 s on one H100.", "ωB97M-V single points on 3 structures in the DFT code, with a search for lower electronic states (83 atoms): 127 s on one H100.", "r²SCAN+rVV10 force constants by finite differences in the DFT code, 4 runs (80 to 83 atoms): 524 to 1,597 s each on 16 vCPUs (AMD EPYC, AMD EPYC 9755, Intel Xeon).", "r²SCAN+rVV10 force constants by finite differences in the DFT code (3 atoms): 32 s on 8 vCPUs (AMD EPYC)."]}